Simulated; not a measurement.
{"formula": "MgFe2F6", "space_group": "Pnnm", "property": "a calculation that gave no result", "of": {"calculation": "magnetocrystalline anisotropy", "settings": {"functional": "r2SCAN", "self-consistent": false}}, "method": {"name": "magnetocrystalline anisotropy, for the crystal as relaxed in r²SCAN+U (U = 2.5 eV on Fe)", "program": "dft"}, "notes": ["The remaining notes are on the crystal's structure and ground state.", "In our tests on five chlorides and bromides, the gap in r²SCAN with a U was up to 1.5 eV too narrow. We have tested no fluoride, whose gap may be several eV too narrow.", "r²SCAN+U can choose the wrong magnetic order, or give one to a crystal that really has none."], "structure": {"cell": {"a": 4.854, "b": 5.401, "c": 8.574}, "sites": [["Mg", "2a", 0, 0, 0], ["Fe", "4f", 0, 0.5, 0.1882], ["F", "4g", 0.1958, 0.32, 0], ["F", "8h", 0.2223, 0.8417, 0.168]], "relaxed_in": "r²SCAN+U (U = 2.5 eV on Fe)", "starting_structure": "a calculated one from the Alexandria database"}, "ground_state": {"method": "r²SCAN+U", "program": "dft", "energy_above_hull_meV_per_atom": 55, "magnetic_order": "antiferromagnetic"}, "notes_on_the_results": {"notes": ["The anisotropy is not settled, since the spins' response to spin–orbit coupling comes out unstable. An unstable response may be the method's fault, or the calculated collinear order may be no minimum."]}, "run_times": {"this_calculation": ["r²SCAN single point with force-theorem magnetic anisotropy, stopped by an error, 3 runs (18 atoms, 75 k-points, spin-polarised): 34 to 70 s each on 16 vCPUs (AMD EPYC), summing to 2.4 min."]}}